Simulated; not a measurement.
{"series": "Dopants on 6.25% of the As sites of GaAs (1.4×10²¹ cm⁻³)", "what_changes": "the dopant", "about": "These values are gathered from the members' own records, and the series may have further members that aren't given here. A pair of members is compared in the methods that have both. The methods disagree on it if two put it in opposite orders, each by more than any stated margin, and it's otherwise too close to tell if one is within that margin. Signs are counted likewise. A percentage is null where the mean size is within the margin. Agreement between methods doesn't show that they're right.", "quantities": [{"quantity": "free electrons for each dopant, with holes negative", "methods_and_checks": ["Plane-wave PAW calculations in VASP 6.6.1 (our patched build) of ordered supercells with the undoped lattice, on r²SCAN's structures (with rVV10 in a layered host), with no spin–orbit coupling. Our own script unfolds their bands onto the host's."], "agreement": {"margin": 0.15, "all methods": {"on_each_pair's_order": {"agree": 47, "disagree": 0, "too_close_to_tell": 19}}, "r²SCAN against HSE06": {"on_each_pair's_order": {"agree": 47, "disagree": 0, "too_close_to_tell": 19}, "mean_difference": 0.0, "mean_absolute_difference_as_percent_of_the_mean_size": 0.0}, "TASK against HSE06": {"on_each_pair's_order": {"agree": 47, "disagree": 0, "too_close_to_tell": 19}, "mean_difference": 0.0, "mean_absolute_difference_as_percent_of_the_mean_size": 0.0}, "LAK against HSE06": {"on_each_pair's_order": {"agree": 47, "disagree": 0, "too_close_to_tell": 19}, "mean_difference": 0.0, "mean_absolute_difference_as_percent_of_the_mean_size": 0.0}}}, {"quantity": "the change in the gap between the host's band edges, at the undoped lattice, in eV", "methods_and_checks": ["Plane-wave PAW calculations in VASP 6.6.1 (our patched build) of ordered supercells with the undoped lattice, on r²SCAN's structures (with rVV10 in a layered host), with no spin–orbit coupling. Our own script unfolds their bands onto the host's. None of these functionals has the carriers' dynamical screening, which narrows a real doped crystal's gap, and only the hybrid has part of their exchange. The gap's narrowing by carriers missed our check: for Si in β-Ga₂O₃ and Zn in GaAs, HSE06 gave only about 12% of that inferred from measurements, and the meta-GGAs about 5%. For 11 isovalent dopants in tetrahedral hosts and In₂O₃, HSE06's change of gap, with the lattice free, always had the measured sign, and a median error of 0.02 eV, or 18% (15 to 34% in the meta-GGAs). It missed our check on the differences between one host's dopants. The array's shape matters. For 147 dopants in two shapes of cell, scaled to one concentration, r²SCAN's change of gap differed by a median of 0.012 eV (28% of it), and for one in ten by over 0.04 eV, or more than its own size. The edges are the host's own, at Γ and at Γ, and each is the mean of any states that the dopant splits, at one k-point of the cell. Its own states, a split-off one or another valley may lie further into the gap."], "agreement": {"margin": 0.01, "all methods": {"on_each_pair's_order": {"agree": 63, "disagree": 1, "too_close_to_tell": 2}}, "r²SCAN against HSE06": {"on_each_pair's_order": {"agree": 63, "disagree": 0, "too_close_to_tell": 3}, "mean_difference": 0.0211, "mean_absolute_difference_as_percent_of_the_mean_size": 12.9}, "TASK against HSE06": {"on_each_pair's_order": {"agree": 64, "disagree": 1, "too_close_to_tell": 1}, "mean_difference": -0.00492, "mean_absolute_difference_as_percent_of_the_mean_size": 14.1}, "LAK against HSE06": {"on_each_pair's_order": {"agree": 64, "disagree": 1, "too_close_to_tell": 1}, "mean_difference": -0.0235, "mean_absolute_difference_as_percent_of_the_mean_size": 16.3}}}, {"quantity": "the change in the gap once the lattice is free, in eV", "methods_and_checks": ["Plane-wave PAW calculations in VASP 6.6.1 (our patched build) of ordered supercells with the undoped lattice, on r²SCAN's structures (with rVV10 in a layered host), with no spin–orbit coupling. Our own script unfolds their bands onto the host's. None of these functionals has the carriers' dynamical screening, which narrows a real doped crystal's gap, and only the hybrid has part of their exchange. The gap's narrowing by carriers missed our check: for Si in β-Ga₂O₃ and Zn in GaAs, HSE06 gave only about 12% of that inferred from measurements, and the meta-GGAs about 5%. For 11 isovalent dopants in tetrahedral hosts and In₂O₃, HSE06's change of gap, with the lattice free, always had the measured sign, and a median error of 0.02 eV, or 18% (15 to 34% in the meta-GGAs). It missed our check on the differences between one host's dopants. The array's shape matters. For 147 dopants in two shapes of cell, scaled to one concentration, r²SCAN's change of gap differed by a median of 0.012 eV (28% of it), and for one in ten by over 0.04 eV, or more than its own size. The edges are the host's own, at Γ and at Γ, and each is the mean of any states that the dopant splits, at one k-point of the cell. Its own states, a split-off one or another valley may lie further into the gap. To that is added the undoped host's change of gap, in r²SCAN, under the strain that would free the doped cell."], "agreement": {"margin": 0.01, "all methods": {"on_each_pair's_order": {"agree": 61, "disagree": 2, "too_close_to_tell": 3}}, "r²SCAN against HSE06": {"on_each_pair's_order": {"agree": 63, "disagree": 0, "too_close_to_tell": 3}, "mean_difference": 0.0211, "mean_absolute_difference_as_percent_of_the_mean_size": 10.9}, "TASK against HSE06": {"on_each_pair's_order": {"agree": 61, "disagree": 2, "too_close_to_tell": 3}, "mean_difference": -0.00492, "mean_absolute_difference_as_percent_of_the_mean_size": 11.9}, "LAK against HSE06": {"on_each_pair's_order": {"agree": 62, "disagree": 0, "too_close_to_tell": 4}, "mean_difference": -0.0233, "mean_absolute_difference_as_percent_of_the_mean_size": 13.7}}}, {"quantity": "the Fermi level's depth into the valence band, in eV", "methods_and_checks": ["Plane-wave PAW calculations in VASP 6.6.1 (our patched build) of ordered supercells with the undoped lattice, on r²SCAN's structures (with rVV10 in a layered host), with no spin–orbit coupling. Our own script unfolds their bands onto the host's. The rise of the absorption edge, or of the Fermi level over the valence edge, missed our check: for 10 donors in oxides and GaN, HSE06's was always above the measured one, by a median of 0.24 eV, or 82%, and the meta-GGAs' by 0.23 to 0.29 eV. It had the right order in 39 of the 41 pairs of one lab's samples that differ by over 0.05 eV. Between two shapes of cell, for 120 donors and acceptors in r²SCAN, the dopant's effect on the Fermi level differed by a median of 0.006 eV (2% of its depth), and for one in ten by over 0.04 eV (9%). Its effect on the mass differed by under 4% of the mass for nine in ten."], "agreement": {"margin": 0.03, "all methods": {"on_each_pair's_order": {"agree": 2, "disagree": 0, "too_close_to_tell": 4}}, "r²SCAN against HSE06": {"on_each_pair's_order": {"agree": 2, "disagree": 0, "too_close_to_tell": 4}, "mean_difference": -0.00675, "mean_absolute_difference_as_percent_of_the_mean_size": 2.1}, "TASK against HSE06": {"on_each_pair's_order": {"agree": 3, "disagree": 0, "too_close_to_tell": 3}, "mean_difference": 0.0035, "mean_absolute_difference_as_percent_of_the_mean_size": 1.1}, "LAK against HSE06": {"on_each_pair's_order": {"agree": 3, "disagree": 0, "too_close_to_tell": 3}, "mean_difference": -0.0158, "mean_absolute_difference_as_percent_of_the_mean_size": 4.9}}}, {"quantity": "the holes' optical mass, in free electron masses", "methods_and_checks": ["Plane-wave PAW calculations in VASP 6.6.1 (our patched build) of ordered supercells with the undoped lattice, on r²SCAN's structures (with rVV10 in a layered host), with no spin–orbit coupling. Our own script unfolds their bands onto the host's. The masses missed our check against measured plasma energies: for 10 pairs of host and dopant, HSE06's median error was 32%, and the meta-GGAs' 19 to 34%. In HSE06, Mo in In₂O₃ got no mass, and counts as a miss. P in Ge was within 1%, Sn in In₂O₃ about 10% too light, C in GaAs 45% too heavy, and Nb in SrTiO₃ 65% too light. Two labs' masses for Al in ZnO themselves differ by a factor of 1.8. Between two shapes of cell, for 120 donors and acceptors in r²SCAN, the dopant's effect on the Fermi level differed by a median of 0.006 eV (2% of its depth), and for one in ten by over 0.04 eV (9%). Its effect on the mass differed by under 4% of the mass for nine in ten."], "agreement": {"margin": 0.03, "all methods": {"on_each_pair's_order": {"agree": 0, "disagree": 0, "too_close_to_tell": 6}}, "r²SCAN against HSE06": {"on_each_pair's_order": {"agree": 0, "disagree": 0, "too_close_to_tell": 6}, "mean_difference": 0.0115, "mean_absolute_difference_as_percent_of_the_mean_size": 2.8}, "TASK against HSE06": {"on_each_pair's_order": {"agree": 0, "disagree": 0, "too_close_to_tell": 6}, "mean_difference": 0.00175, "mean_absolute_difference_as_percent_of_the_mean_size": 0.4}, "LAK against HSE06": {"on_each_pair's_order": {"agree": 0, "disagree": 0, "too_close_to_tell": 6}, "mean_difference": 0.0285, "mean_absolute_difference_as_percent_of_the_mean_size": 6.9}}}, {"quantity": "the holes' optical mass over that of the undoped host's rigid bands with as many, less one, in %", "methods_and_checks": ["Plane-wave PAW calculations in VASP 6.6.1 (our patched build) of ordered supercells with the undoped lattice, on r²SCAN's structures (with rVV10 in a layered host), with no spin–orbit coupling. Our own script unfolds their bands onto the host's. Between two shapes of cell, for 120 donors and acceptors in r²SCAN, the dopant's effect on the Fermi level differed by a median of 0.006 eV (2% of its depth), and for one in ten by over 0.04 eV (9%). Its effect on the mass differed by under 4% of the mass for nine in ten."], "agreement": {"margin": 8.0, "all methods": {"on_each_pair's_order": {"agree": 0, "disagree": 0, "too_close_to_tell": 6}}, "r²SCAN against HSE06": {"on_each_pair's_order": {"agree": 0, "disagree": 0, "too_close_to_tell": 6}, "mean_difference": 1.5, "mean_absolute_difference_as_percent_of_the_mean_size": null}, "TASK against HSE06": {"on_each_pair's_order": {"agree": 0, "disagree": 0, "too_close_to_tell": 6}, "mean_difference": 1.5, "mean_absolute_difference_as_percent_of_the_mean_size": null}, "LAK against HSE06": {"on_each_pair's_order": {"agree": 0, "disagree": 0, "too_close_to_tell": 6}, "mean_difference": 1.25, "mean_absolute_difference_as_percent_of_the_mean_size": null}}}, {"quantity": "the rise of the vertical absorption edge with holes, at the undoped lattice, in eV", "methods_and_checks": ["Plane-wave PAW calculations in VASP 6.6.1 (our patched build) of ordered supercells with the undoped lattice, on r²SCAN's structures (with rVV10 in a layered host), with no spin–orbit coupling. Our own script unfolds their bands onto the host's. None of these functionals has the carriers' dynamical screening, which narrows a real doped crystal's gap, and only the hybrid has part of their exchange. The rise of the absorption edge, or of the Fermi level over the valence edge, missed our check: for 10 donors in oxides and GaN, HSE06's was always above the measured one, by a median of 0.24 eV, or 82%, and the meta-GGAs' by 0.23 to 0.29 eV. It had the right order in 39 of the 41 pairs of one lab's samples that differ by over 0.05 eV."], "agreement": {"margin": 0.03, "all methods": {"on_each_pair's_order": {"agree": 5, "disagree": 0, "too_close_to_tell": 1}}, "r²SCAN against HSE06": {"on_each_pair's_order": {"agree": 5, "disagree": 0, "too_close_to_tell": 1}, "mean_difference": 0.024, "mean_absolute_difference_as_percent_of_the_mean_size": 5.2}, "TASK against HSE06": {"on_each_pair's_order": {"agree": 5, "disagree": 0, "too_close_to_tell": 1}, "mean_difference": -0.006, "mean_absolute_difference_as_percent_of_the_mean_size": 3.1}, "LAK against HSE06": {"on_each_pair's_order": {"agree": 5, "disagree": 0, "too_close_to_tell": 1}, "mean_difference": -0.0443, "mean_absolute_difference_as_percent_of_the_mean_size": 9.7}}}, {"quantity": "the lattice's mean linear strain over the dopants' density, in Å³", "methods_and_checks": [{"for": ["C", "N", "O", "F", "Si", "P", "Ge", "Sn", "Sb", "Bi"], "about": "r²SCAN in VASP 6.6.1 (our patched build): the stress of an ordered supercell, relaxed at the undoped lattice, over the host's stiffness. Against measured lattices, for 17 dopants in Si, Ge, diamond, GaAs, GaSb and two oxides, the median error in the strain over the dopants' density was 0.25 Å³, or 9%, with every sign right, which passed our check. In those oxides, Nb's in SrTiO₃ was 1% too large, and Sn's in In₂O₃ 37% too small. It has no layered host."}, {"for": ["S", "Se", "Te"], "about": "r²SCAN in VASP 6.6.1 (our patched build): the stress of an ordered supercell, relaxed at the undoped lattice, over the host's stiffness. Against measured lattices, for 17 dopants in Si, Ge, diamond, GaAs, GaSb and two oxides, the median error in the strain over the dopants' density was 0.25 Å³, or 9%, with every sign right, which passed our check. In those oxides, Nb's in SrTiO₃ was 1% too large, and Sn's in In₂O₃ 37% too small. It has no layered host. "}]}, {"quantity": "the scattering potential for holes, in eV Å³", "methods_and_checks": ["Plane-wave PAW calculations in VASP 6.6.1 (our patched build) of ordered supercells with the undoped lattice, on r²SCAN's structures (with rVV10 in a layered host), with no spin–orbit coupling. Our own script unfolds their bands onto the host's. The array folds host states near the valence edge onto each other, and the dopant's self-consistent potential mixes them. The scattering potential is the root-mean-square matrix element between those that first become nearly level, about 0.29 eV from the edge and 0.78 Å⁻¹ apart, times the cell's volume. Where a second band is nearly level at the same wavevector, the mean includes the element with it too, which may be zero by symmetry. In the Born approximation the rate of scattering between them goes as its square. It isn't a mobility, and says nothing of scattering between other states. It's left out where the dopant mixes them strongly with further levels. It hasn't been checked against measurements."], "agreement": {"margin": 10.0, "all methods": {"on_each_pair's_order": {"agree": 6, "disagree": 0}}, "r²SCAN against HSE06": {"on_each_pair's_order": {"agree": 6, "disagree": 0}, "mean_difference": -10.2, "mean_absolute_difference_as_percent_of_the_mean_size": 9.3}, "TASK against HSE06": {"on_each_pair's_order": {"agree": 6, "disagree": 0}, "mean_difference": 4.25, "mean_absolute_difference_as_percent_of_the_mean_size": 7.9}, "LAK against HSE06": {"on_each_pair's_order": {"agree": 6, "disagree": 0}, "mean_difference": -2.75, "mean_absolute_difference_as_percent_of_the_mean_size": 2.5}}}, {"quantity": "the gap between the cell's own filled and empty bands, at the undoped lattice, in eV", "methods_and_checks": ["Plane-wave PAW calculations in VASP 6.6.1 (our patched build) of ordered supercells with the undoped lattice, on r²SCAN's structures (with rVV10 in a layered host), with no spin–orbit coupling. Our own script unfolds their bands onto the host's. It's over the k-points that were run, and counts the dopant's own bands. It's negative where they overlap, and isn't given where the carriers are clearly free or a band is partly filled. "], "agreement": {"margin": 0.01, "all methods": {"on_each_pair's_order": {"agree": 7, "disagree": 3}}, "r²SCAN against HSE06": {"on_each_pair's_order": {"agree": 8, "disagree": 0, "too_close_to_tell": 2}, "mean_difference": -0.394, "mean_absolute_difference_as_percent_of_the_mean_size": 33.5}, "TASK against HSE06": {"on_each_pair's_order": {"agree": 7, "disagree": 3}, "mean_difference": 0.146, "mean_absolute_difference_as_percent_of_the_mean_size": 16.9}, "LAK against HSE06": {"on_each_pair's_order": {"agree": 7, "disagree": 3}, "mean_difference": 0.0082, "mean_absolute_difference_as_percent_of_the_mean_size": 9.2}}}, {"quantity": "the scattering potential for electrons, in eV Å³", "methods_and_checks": ["Plane-wave PAW calculations in VASP 6.6.1 (our patched build) of ordered supercells with the undoped lattice, on r²SCAN's structures (with rVV10 in a layered host), with no spin–orbit coupling. Our own script unfolds their bands onto the host's. The array folds host states near the conduction edge onto each other, and the dopant's self-consistent potential mixes them. The scattering potential is the root-mean-square matrix element between those that first become nearly level, about 0.41 eV from the edge and 1.11 Å⁻¹ apart, times the cell's volume. Where a second band is nearly level at the same wavevector, the mean includes the element with it too, which may be zero by symmetry. In the Born approximation the rate of scattering between them goes as its square. It isn't a mobility, and says nothing of scattering between other states. It's left out where the dopant mixes them strongly with further levels. It hasn't been checked against measurements."], "agreement": {"margin": 10.0, "all methods": {"on_each_pair's_order": {"agree": 16, "disagree": 0, "too_close_to_tell": 5}}, "r²SCAN against HSE06": {"on_each_pair's_order": {"agree": 17, "disagree": 0, "too_close_to_tell": 4}, "mean_difference": -1.14, "mean_absolute_difference_as_percent_of_the_mean_size": 3.4}, "TASK against HSE06": {"on_each_pair's_order": {"agree": 17, "disagree": 0, "too_close_to_tell": 4}, "mean_difference": 0.143, "mean_absolute_difference_as_percent_of_the_mean_size": 9.9}, "LAK against HSE06": {"on_each_pair's_order": {"agree": 16, "disagree": 0, "too_close_to_tell": 5}, "mean_difference": -2.14, "mean_absolute_difference_as_percent_of_the_mean_size": 5.1}}}, {"quantity": "the Fermi level's depth into the conduction band, in eV", "methods_and_checks": ["Plane-wave PAW calculations in VASP 6.6.1 (our patched build) of ordered supercells with the undoped lattice, on r²SCAN's structures (with rVV10 in a layered host), with no spin–orbit coupling. Our own script unfolds their bands onto the host's. The rise of the absorption edge, or of the Fermi level over the valence edge, missed our check: for 10 donors in oxides and GaN, HSE06's was always above the measured one, by a median of 0.24 eV, or 82%, and the meta-GGAs' by 0.23 to 0.29 eV. It had the right order in 39 of the 41 pairs of one lab's samples that differ by over 0.05 eV. Between two shapes of cell, for 120 donors and acceptors in r²SCAN, the dopant's effect on the Fermi level differed by a median of 0.006 eV (2% of its depth), and for one in ten by over 0.04 eV (9%). Its effect on the mass differed by under 4% of the mass for nine in ten."], "agreement": {"margin": 0.03, "all methods": {"on_each_pair's_order": {"agree": 2, "disagree": 0, "too_close_to_tell": 1}}, "r²SCAN against HSE06": {"on_each_pair's_order": {"agree": 3, "disagree": 0}, "mean_difference": 0.0177, "mean_absolute_difference_as_percent_of_the_mean_size": 2.0}, "TASK against HSE06": {"on_each_pair's_order": {"agree": 2, "disagree": 0, "too_close_to_tell": 1}, "mean_difference": -0.053, "mean_absolute_difference_as_percent_of_the_mean_size": 6.0}, "LAK against HSE06": {"on_each_pair's_order": {"agree": 3, "disagree": 0}, "mean_difference": -0.146, "mean_absolute_difference_as_percent_of_the_mean_size": 16.6}}}, {"quantity": "the electrons' optical mass, in free electron masses", "methods_and_checks": ["Plane-wave PAW calculations in VASP 6.6.1 (our patched build) of ordered supercells with the undoped lattice, on r²SCAN's structures (with rVV10 in a layered host), with no spin–orbit coupling. Our own script unfolds their bands onto the host's. The masses missed our check against measured plasma energies: for 10 pairs of host and dopant, HSE06's median error was 32%, and the meta-GGAs' 19 to 34%. In HSE06, Mo in In₂O₃ got no mass, and counts as a miss. P in Ge was within 1%, Sn in In₂O₃ about 10% too light, C in GaAs 45% too heavy, and Nb in SrTiO₃ 65% too light. Two labs' masses for Al in ZnO themselves differ by a factor of 1.8. Between two shapes of cell, for 120 donors and acceptors in r²SCAN, the dopant's effect on the Fermi level differed by a median of 0.006 eV (2% of its depth), and for one in ten by over 0.04 eV (9%). Its effect on the mass differed by under 4% of the mass for nine in ten."], "agreement": {"margin": 0.02, "all methods": {"on_each_pair's_order": {"agree": 0, "disagree": 0, "too_close_to_tell": 3}}, "r²SCAN against HSE06": {"on_each_pair's_order": {"agree": 0, "disagree": 0, "too_close_to_tell": 3}, "mean_difference": 0.000333, "mean_absolute_difference_as_percent_of_the_mean_size": 0.4}, "TASK against HSE06": {"on_each_pair's_order": {"agree": 0, "disagree": 0, "too_close_to_tell": 3}, "mean_difference": 0.00533, "mean_absolute_difference_as_percent_of_the_mean_size": 2.2}, "LAK against HSE06": {"on_each_pair's_order": {"agree": 0, "disagree": 0, "too_close_to_tell": 3}, "mean_difference": 0.0157, "mean_absolute_difference_as_percent_of_the_mean_size": 6.6}}}, {"quantity": "the electrons' optical mass over that of the undoped host's rigid bands with as many, less one, in %", "methods_and_checks": ["Plane-wave PAW calculations in VASP 6.6.1 (our patched build) of ordered supercells with the undoped lattice, on r²SCAN's structures (with rVV10 in a layered host), with no spin–orbit coupling. Our own script unfolds their bands onto the host's. Between two shapes of cell, for 120 donors and acceptors in r²SCAN, the dopant's effect on the Fermi level differed by a median of 0.006 eV (2% of its depth), and for one in ten by over 0.04 eV (9%). Its effect on the mass differed by under 4% of the mass for nine in ten."], "agreement": {"margin": 8.0, "all methods": {"on_each_pair's_order": {"agree": 0, "disagree": 0, "too_close_to_tell": 3}}, "r²SCAN against HSE06": {"on_each_pair's_order": {"agree": 0, "disagree": 0, "too_close_to_tell": 3}, "mean_difference": 0.667, "mean_absolute_difference_as_percent_of_the_mean_size": null}, "TASK against HSE06": {"on_each_pair's_order": {"agree": 0, "disagree": 0, "too_close_to_tell": 3}, "mean_difference": 0.667, "mean_absolute_difference_as_percent_of_the_mean_size": null}, "LAK against HSE06": {"on_each_pair's_order": {"agree": 0, "disagree": 0, "too_close_to_tell": 3}, "mean_difference": 1.0, "mean_absolute_difference_as_percent_of_the_mean_size": null}}}, {"quantity": "the rise of the vertical absorption edge with electrons, at the undoped lattice, in eV", "methods_and_checks": ["Plane-wave PAW calculations in VASP 6.6.1 (our patched build) of ordered supercells with the undoped lattice, on r²SCAN's structures (with rVV10 in a layered host), with no spin–orbit coupling. Our own script unfolds their bands onto the host's. None of these functionals has the carriers' dynamical screening, which narrows a real doped crystal's gap, and only the hybrid has part of their exchange. The rise of the absorption edge, or of the Fermi level over the valence edge, missed our check: for 10 donors in oxides and GaN, HSE06's was always above the measured one, by a median of 0.24 eV, or 82%, and the meta-GGAs' by 0.23 to 0.29 eV. It had the right order in 39 of the 41 pairs of one lab's samples that differ by over 0.05 eV."], "agreement": {"margin": 0.03, "all methods": {"on_each_pair's_order": {"agree": 0, "disagree": 0, "too_close_to_tell": 3}}, "r²SCAN against HSE06": {"on_each_pair's_order": {"agree": 0, "disagree": 0, "too_close_to_tell": 3}, "mean_difference": 0.042, "mean_absolute_difference_as_percent_of_the_mean_size": 4.7}, "TASK against HSE06": {"on_each_pair's_order": {"agree": 0, "disagree": 0, "too_close_to_tell": 3}, "mean_difference": -0.0217, "mean_absolute_difference_as_percent_of_the_mean_size": 2.4}, "LAK against HSE06": {"on_each_pair's_order": {"agree": 0, "disagree": 0, "too_close_to_tell": 3}, "mean_difference": -0.149, "mean_absolute_difference_as_percent_of_the_mean_size": 16.9}}}]}